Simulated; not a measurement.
{"formula": "NaFeW2O8", "space_group": "P2/c", "property": "band gap and magnetic moments under pressure", "method": {"name": "r²SCAN+U (U = 2.5 eV on Fe and 3 eV on W), from cells of slightly less and more volume with the shape and atoms relaxed, at 0 K", "program": "dft", "known_error": "In our tests of r²SCAN on nine mostly stiff crystals without moments, the gap's dE/d ln V was on average 1.0 eV from the measured one and its dE/dP 7 meV per GPa, though a soft crystal's error per GPa can be many times that, and those tests say nothing of a magnet's slopes."}, "notes": ["The slopes leave out spin–orbit coupling, which can change them.", "The remaining notes are on the crystal's structure and ground state.", "In our tests on oxides, the gap in r²SCAN with a U missed measured ones by 0.5 eV on average, and was about as often too wide as too narrow.", "r²SCAN+U can choose the wrong magnetic order, or give one to a crystal that really has none."], "caution": "Some of these results are doubtful; see the notes after them.", "structure": {"cell": {"a": 9.878, "b": 5.762, "c": 4.961, "beta": 90.47}, "sites": [["Na", "2e", 0, 0.1913, 0.25], ["Fe", "2f", 0.5, 0.1686, 0.25], ["W", "4g", 0.262, 0.3165, 0.7415], ["O", "4g", 0.145, 0.1206, 0.6184], ["O", "4g", 0.17, 0.4113, 0.0496], ["O", "4g", 0.3744, 0.3763, 0.4274], ["O", "4g", 0.3902, 0.1247, 0.908]], "relaxed_in": "r²SCAN+U (U = 2.5 eV on Fe and 3 eV on W)", "starting_structure": "a calculated one from the Materials Project"}, "values": {"gap_slope_with_pressure_meV_per_GPa": 3.2, "gap_slope_with_log_volume_eV": -0.32, "least_direct_gap_slope_with_log_volume_eV": -0.29, "log_moment_slope_with_log_volume": 0.05, "hydrostatic_bulk_modulus_GPa": 97.2}, "ground_state": {"method": "r²SCAN+U", "program": "dft", "energy_above_hull_meV_per_atom": 0, "band_gap_eV": 2.73, "band_gap_with_spin_orbit_eV": 2.72, "magnetic_order": "antiferromagnetic"}, "notes_on_the_results": {"notes": ["With 2% less and more volume (steps of 0.02 in ln V), and the shape and atoms relaxed, in the same magnetic order, the pressure changes by +2.07 and −1.82 GPa, which is a bulk modulus of 97.2 GPa. Each 1% of volume changes a by 0.46%, b by 0.38% and c by 0.16%, and the angles too.", "The r²SCAN+U gap changes by +6 meV when squeezed and by −7 meV when stretched, so dE/d ln V is −0.32 eV and dE/dP is 3.2 meV per GPa.", "The least direct gap changes by +5 meV when squeezed and by −6 meV when stretched, so its dE/d ln V is −0.29 eV and its dE/dP is 3.0 meV per GPa.", "The integral of the spin density's size, which is 0.41 μB per atom, changes by −0.09% when squeezed and by +0.09% when stretched, so d ln m/d ln V is 0.05.", "A slope of under 1 eV in the volume is within the method's error, so even its sign is unsure."]}, "run_times": {"this_property": ["r²SCAN+U relaxation in a fixed cell, 9 runs (48 atoms, 96 k-points, spin-polarised): from 1.7 min (6 steps) to 3.7 min (7 steps) on 16 vCPUs (AMD EPYC), summing to 25 min.", "r²SCAN+U single point with band energies, 3 runs (48 atoms, 96 k-points, bands at 88 k-points, spin-polarised): 1.8 to 3.0 min each on 16 vCPUs (AMD EPYC), summing to 7.1 min.", "Together these used 8.4 vCPU-hours."]}}